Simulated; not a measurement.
{"formula": "SnGeS3", "space_group": "P2_1/c", "property": "spin–orbit splittings at the band edges", "method": {"name": "r²SCAN with spin–orbit coupling", "program": "dft", "known_error": "In our tests on 11 semiconductors with no atom heavier than tellurium, r²SCAN's split-off energies were typically 5% under the measured ones (in Carrier and Wei, arXiv:cond-mat/0403409), while its gaps are usually too narrow, and its spin splittings have had only one test against measurement (Sakano et al., arXiv:1205.3005)."}, "notes": ["The bands, and so the gap, were made self-consistent with spin–orbit coupling, with no atom moved.", "The crystal has an inversion, which with time reversal keeps every level twofold, so no band's spins are split.", "Coordinates of k are in the reciprocal axes of the conventional cell.", "The remaining notes are on the crystal's structure and ground state.", "The gap in r²SCAN+rVV10 is typically 20 to 30% too narrow, by our tests."], "caution": "The crystal's structure or ground state is in some doubt; see the notes after the results.", "values": {"r²SCAN_gap_without_the_coupling_eV": 1.66, "r²SCAN_gap_with_the_coupling_eV": 1.65, "valence_top_at": "zone-boundary point k = (0.5, 0, 0)", "conduction_bottom_at": "Γ", "valence_spin_splitting_meV": 0, "valence_spin_splitting_coefficient_α_eV_Å": 0, "conduction_spin_splitting_meV": 0, "conduction_spin_splitting_coefficient_α_eV_Å": 0}, "measured": ["Measured: band gap 2.23 eV."], "structure": {"cell": {"a": 7.312, "b": 10.14, "c": 6.849, "beta": 105.2}, "sites": [["Sn", "4e", 0.1234, 0.0802, 0.2743], ["Ge", "4e", 0.3177, 0.7093, 0.4966], ["S", "4e", 0.0529, 0.6769, 0.9196], ["S", "4e", 0.2225, 0.5054, 0.415], ["S", "4e", 0.4907, 0.2159, 0.6873]], "relaxed_in": "r²SCAN+rVV10", "starting_structure": "a measured one from the Crystallography Open Database"}, "ground_state": {"method": "r²SCAN+rVV10", "program": "dft", "energy_above_hull_meV_per_atom": 0, "magnetic_order": "none"}, "notes_on_the_results": {"notes": ["Without the coupling, the conduction edge at Γ has three levels within 154 meV. With it, the second pair of levels there lies 107 meV higher than the first, and the third 152 meV higher. The closest fit to one threefold level has a split-off energy of 25 meV. That doesn't count as a value, since the fit misses one of the levels by 6.1 meV.", "Without the coupling, the valence edge isn't a threefold level that lies clear of the other bands, so it gets no split-off energy.", "The remaining notes are on the crystal's structure and ground state.", "Learned potentials relaxed some other structures of this formula and put them higher, and DFT didn't calculate them, so one may still be lower."]}, "run_times": {"this_property": ["r²SCAN single point (20 atoms, 20 k-points): 8 s on 4 vCPUs (AMD EPYC).", "r²SCAN single point (20 atoms, 90 k-points): 15 s on 16 vCPUs (AMD EPYC).", "r²SCAN single point with band energies, 2 runs (20 atoms, 20 k-points): 9 s (bands at 30 k-points) and 16 s (bands at 78 k-points) on 16 vCPUs (AMD EPYC).", "r²SCAN single point with band energies (20 atoms, 20 k-points, bands at 10 k-points): 10 s on 4 vCPUs (AMD EPYC).", "r²SCAN+SOC single point with band energies (20 atoms, 20 k-points, with a search for the band edges over many further k-points): 21 s on 16 vCPUs (AMD EPYC).", "Together these used 17 vCPU-minutes."]}}